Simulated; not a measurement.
{"formula": "TiPdAg", "space_group": "P4/nmm", "property": "optical response and colour of a metal", "method": {"name": "r²SCAN", "program": "dft", "known_error": "In our tests on 21 metals, its reflectance near 633 nm missed the measured one by 4 percentage points in the median, but by 19 to 28 in copper, TiN and AuAl₂, and in an earlier test by 38 in VN."}, "notes": ["The spectrum is that of independent particles, without local fields or spin–orbit coupling. The free electrons' damping isn't calculated, but taken as 0.1 eV. The transitions between bands are smeared by 0.1 eV, and their lifetimes, which would smooth peaks and dips, are left out.", "A reflectance is a flat surface's at normal incidence, and the colour is that of its mirror reflection in daylight. They and ε are means over polarisations. The film is free-standing and has that mean ε, and the sunlight is AM1.5G. The sphere is far smaller than the wavelength, and a value for a range is a mean over photon energy. The dip is the lowest clear local minimum from 390 to 750 nm, and its place is only rough.", "r²SCAN puts the filled d bands of Ag too high, so any transitions from them begin too low, in a true metal by some tenths of an eV.", "The lowest plasmon is taken as the first energy at which ε₁ rises through zero with an ε₂ under 2, or under 5 if that zero is sharp. The strongest peak of energy loss can lie far higher. Over 8 eV ε₁ often grazes zero, so the plasmon can be many eV wide, and another zero could have counted. Its energy hasn't been tested against measurement."], "structure": {"origin_choice": 2, "cell": {"a": 3.152, "c": 9.814}, "sites": [["Ti", "2c", 0.25, 0.25, 0.0894], ["Pd", "2c", 0.25, 0.25, 0.7695], ["Ag", "2c", 0.25, 0.25, 0.4124]], "relaxed_in": "r²SCAN", "starting_structure": "a calculated one from the Alexandria database"}, "values": {"unscreened_plasma_energy_of_free_electrons_eV": 3.78, "least_unscreened_plasma_energy_over_polarisations_eV": 2.85, "polarisation_of_plasmon_and_onset": "across c", "lowest_plasmon_eV": 9.28, "interband_onset_eV": null, "reflectance_percent": {"450 nm": 61, "550 nm": 66, "633 nm": 62, "650 nm": 62}, "permittivity_at_633_nm": {"ε1": -6.2, "ε2": 26}, "dip_in_reflectance": {"wavelength_nm": 400, "reflectance_percent": 38}, "interband_ε2": {"0.5 eV": 76, "0.75 eV": 62, "1 eV": 41, "1.25 eV": 35, "1.5 eV": 29, "2 eV": 25, "3 eV": 7.9, "5 eV": 6.6}, "plasmonic_quality_−ε1/ε2_at_633_nm": 0.24, "colour_CIELAB": {"L*": 85, "a*": -6, "b*": 5, "C*": 8}, "sunlight_absorbed_by_an_opaque_piece_percent": 37, "daylight_through_a_10_nm_film_percent": 18, "width_of_hyperbolic_range_eV": 0.0, "absorption_of_a_small_sphere_in_water_um2_per_um3": {"400 to 700 nm": 18, "700 to 1350 nm": 4.3}, "mean_interband_ε2_from_800_to_2500_nm": 48}, "ground_state": {"method": "r²SCAN", "program": "dft", "energy_above_hull_meV_per_atom": 24, "magnetic_order": "none"}, "notes_on_the_results": {"notes": ["The free electrons' plasma energy is 3.78 eV (4.2 across c and 2.8 along c). The plasmon is given for light polarised across c, where the crystal conducts best. That polarisation's ε₁ first rises through zero at 1.46 eV, but with an ε₂ of 30 that is too damped to count as a plasmon. The lowest zero that is sharp, or has little loss, is the plasmon at 9.28 eV.", "Up to 8 eV, the mean ε₂ of the transitions between bands has local peaks of 80 at 0.6 eV and 13 at 3.4 eV. For light polarised across c, the ε₂ of the transitions between bands is already over 1 at 0.3 eV, the lowest energy that is looked at, so no onset is given. A clear window, in which it stays under 1 just above the plasmon, is looked for only where the plasmon lies under 5 eV.", "At 633 nm, by axis, ε is −13 + 29i across c and 7.2 + 21i along c. Depending on the polarisation, it reflects 68% across c and 50% along c, a contrast of 18 points.", "Between 0.5 and 5 eV, a small sphere of it in water absorbs with its most prominent peak at 2.89 eV, where its cross-section for each volume is 43 μm² per μm³ and ε is −3.9 + 5.6i for the polarisation that absorbs most. By 5 eV that cross-section has risen further, to 78. The sphere's plasmon needs ε₁ near −3.5 and a small ε₂.", "From 1.71 eV to 2.27 eV, ε₁ is negative for one polarisation and positive for another, and that is the widest of several such stretches. But to count as hyperbolic it has to be larger in size than ε₂ in both, and no such range is 0.05 eV wide. Within that stretch it comes nearest at 2.04 eV, where ε is −13 + 25i across c and 9.8 + 24i along c."]}, "run_times": {"this_property": ["r²SCAN single point with independent-particle optics (6 atoms, 588 k-points, 147-point k-mesh for the optics, 100 bands, k·p interpolation between the k-points): 51 s on 4 vCPUs (AMD EPYC)."]}}